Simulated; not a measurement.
{"formula": "Sr2Bi", "space_group": "I4/mmm", "property": "surface energy and work function", "of": {"face": "(0 0 1)", "termination": "Sr, with Bi at 0.75 Å beneath it as cut"}, "method": {"name": "r²SCAN+rVV10 on a slab", "program": "dft", "known_error": "In our r²SCAN tests, work functions were 0.2 eV too low on average and up to 0.7 (37 faces of 16 crystals), and five elements' mean surface energies within 21% of measurement; compounds' are untested."}, "notes": ["The surface stress is rough: in our test on one face of a metal, it went from 0.8 to 1.9 N/m with the mesh and the thickness.", "The cut breaks 7.7 Sr–Bi (3.37 Å) bonds per nm², for the two new faces together.", "The slab is bare and stoichiometric. A learned potential (PET-OMat) chose its cut and starting positions, from which r²SCAN+rVV10 relaxed it. A reconstruction may have been missed, and no other thickness was tried.", "The values leave out spin–orbit coupling."], "structure": {"cell": {"a": 5.083, "c": 17.989}, "sites": [["Sr", "4c", 0, 0.5, 0], ["Sr", "4e", 0, 0, 0.1771], ["Bi", "4e", 0, 0, 0.3646]], "relaxed_in": "r²SCAN+rVV10", "starting_structure": "a calculated one from the Materials Project", "slab": {"atoms": 12, "thickness_A": 18.0, "surface_cell": {"a": 5.08, "b": 5.08, "gamma": 90.0}}}, "values": {"surface_energy_J_per_m2": 0.52, "work_function_eV": 2.09, "tensile_surface_stress_averaged_over_directions_N_per_m": 0.7, "outer_atoms_move_out_from_slab_middle_A": {"Sr": -0.09}}, "ground_state": {"method": "r²SCAN+rVV10", "program": "dft", "energy_above_hull_meV_per_atom": 25, "magnetic_order": "none"}, "run_times": {"this_property": ["The learned potential PET-OMat, first guess at the structure, which DFT may not use (6 atoms): 9 s on 4 vCPUs (Intel Xeon).", "The learned potential PET-OMat, screening and relaxations of candidate slabs, 4 runs (at most 112 atoms): from 21 s (1 face) to 2.2 min (12 faces) on 16 vCPUs, summing to 4.1 min.", "r²SCAN+rVV10 relaxation in a fixed cell, 5 runs (cell with vacuum): from 11 s (12 atoms, 64 k-points, 4 steps) to 2.2 min (48 atoms, 16 k-points, 5 steps) on 16 vCPUs (AMD EPYC), summing to 6.2 min.", "r²SCAN+rVV10 single point, 10 runs: from 10 s (12 atoms, 121 k-points, cell with vacuum) to 1.7 min (24 atoms, 55 k-points, cell with vacuum) on 16 vCPUs (AMD EPYC), summing to 7.2 min.", "Together these used 4.7 vCPU-hours.", "These runs were for 5 cuts of its faces together."]}}